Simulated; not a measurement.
{"formula": "TaPd2Cu", "space_group": "Pmmn", "property": "optical response and colour of a metal", "method": {"name": "r²SCAN", "program": "dft", "known_error": "In our tests on 21 metals, its reflectance near 633 nm missed the measured one by 4 percentage points in the median, but by 19 to 28 in copper, TiN and AuAl₂, and in an earlier test by 38 in VN."}, "notes": ["The spectrum is that of independent particles, without local fields or spin–orbit coupling. The free electrons' damping isn't calculated, but taken as 0.1 eV. The transitions between bands are smeared by 0.1 eV, and their lifetimes, which would smooth peaks and dips, are left out.", "A reflectance is a flat surface's at normal incidence, and the colour is that of its mirror reflection in daylight. They and ε are means over polarisations. The film is free-standing and has that mean ε, and the sunlight is AM1.5G. The sphere is far smaller than the wavelength, and a value for a range is a mean over photon energy.", "r²SCAN puts the filled d bands of Cu too high, so any transitions from them begin too low, in a true metal by some tenths of an eV.", "The lowest plasmon is taken as the first energy at which ε₁ rises through zero with an ε₂ under 2, or under 5 if that zero is sharp. The strongest peak of energy loss can lie far higher. Over 8 eV ε₁ often grazes zero, so the plasmon can be many eV wide, and another zero could have counted. Its energy hasn't been tested against measurement."], "values": {"unscreened_plasma_energy_of_free_electrons_eV": 4.06, "least_unscreened_plasma_energy_over_polarisations_eV": 3.42, "polarisation_of_plasmon_and_onset": "along b", "lowest_plasmon_eV": 23.04, "interband_onset_eV": null, "reflectance_percent": {"450 nm": 53, "550 nm": 54, "633 nm": 55, "650 nm": 55}, "permittivity_at_633_nm": {"ε1": 10, "ε2": 26}, "interband_ε2": {"0.5 eV": 28, "0.75 eV": 21, "1 eV": 21, "1.25 eV": 21, "1.5 eV": 21, "2 eV": 26, "3 eV": 19, "5 eV": 11}, "colour_CIELAB": {"L*": 79, "a*": 0, "b*": 1, "C*": 1}, "sunlight_absorbed_by_an_opaque_piece_percent": 45, "daylight_through_a_10_nm_film_percent": 17, "width_of_hyperbolic_range_eV": 0.0, "absorption_of_a_small_sphere_in_water_um2_per_um3": {"400 to 700 nm": 10, "700 to 1350 nm": 4.0}, "mean_interband_ε2_from_800_to_2500_nm": 22}, "structure": {"origin_choice": 2, "cell": {"a": 4.542, "b": 5.441, "c": 4.709}, "sites": [["Ta", "2a", 0.25, 0.25, 0.1565], ["Pd", "4e", 0.25, 0.5017, 0.6739], ["Cu", "2b", 0.25, 0.75, 0.1716]], "relaxed_in": "r²SCAN", "starting_structure": "a calculated one, made by putting other elements into a structure from the Materials Project or the Crystallography Open Database and relaxing it with the learned potential PET-OMat"}, "ground_state": {"method": "r²SCAN", "program": "dft", "energy_above_hull_meV_per_atom": 22, "magnetic_order": "none"}, "notes_on_the_results": {"notes": ["The free electrons' plasma energy is 4.06 eV (3.4 along a, 4.9 along b and 3.8 along c). The plasmon is given for light polarised along b, where the crystal conducts best. That polarisation's ε₁ first rises through zero at 1.02 eV, but with an ε₂ of 31 that is too damped to count as a plasmon. The lowest zero that is sharp, or has little loss, is the plasmon at 23.04 eV.", "Up to 8 eV, the mean ε₂ of the transitions between bands has a local peak of 26 at 1.8 eV. For light polarised along b, the ε₂ of the transitions between bands is already over 1 at 0.3 eV, the lowest energy that is looked at, so no onset is given. A clear window, in which it stays under 1 just above the plasmon, is looked for only where the plasmon lies under 5 eV.", "At 633 nm, depending on the polarisation, it reflects 54% along a, 54% along b and 57% along c, a contrast of 3 points.", "The absorption of a small sphere of it in water has no strong, clear peak between 0.5 and 5 eV, but rises to 50 μm² per μm³ by 5 eV. The sphere's plasmon needs ε₁ near −3.5 and a small ε₂.", "From 3.50 eV to 4.13 eV, ε₁ is negative for one polarisation and positive for another, and that is the widest of several such stretches. But to count as hyperbolic it has to be larger in size than ε₂ in both, and no such range is 0.05 eV wide. Within that stretch it comes nearest at 3.72 eV, where ε is 4.0 + 17i along a, −4.3 + 18i along b and 1.4 + 17i along c."]}, "run_times": {"this_property": ["r²SCAN single point with independent-particle optics (8 atoms, 504 k-points, 252-point k-mesh for the optics, 137 bands, k·p interpolation between the k-points): 95 s on 4 vCPUs (AMD EPYC)."]}}